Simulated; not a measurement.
{"title": "HF turning AsH₂ into AsH₃, on bare InAs(110) (after 2 HF)", "sort": "an anion's removal by an acid", "process": "chemical etching, by neutral molecules or atoms in a vacuum, with no ions, light or solvent", "equation": "*In + *AsH₂ + HF(g) → *In–F + AsH₃(g)", "notation": "A star marks an atom that is bound to the rest of the solid, a dot a dangling bond, and (g) one molecule or atom in the gas. A cation is written with every halogen that touches it, shared ones included, and without its other anions, so that isn't its valence.", "surface": "bare InAs(110). The surface had already been through *In + *As + HF(g) → *In–F + *As–H. Then came *In + *AsH + HF(g) → *In–F + *AsH–H. Each earlier step gave the lowest such product that a search found, whatever its barrier.", "molecules": ["HF, hydrogen fluoride"], "series": [{"series": "A molecule parts over two of the surface's atoms (the etchant: HF; the proton's relay: none; the earlier steps: 2 × HF on one anion; the atoms to which its halves are drawn: a cation and AsH₂)", "what_changes": "the surface and its site", "here": "bare InAs(110); In and AsH₂"}, {"series": "A molecule parts over two of the surface's atoms (the etchant: HX; the proton's relay: none; the surface: bare InAs(110); the earlier steps: 2 × HX on one As; the atoms to which its halves are drawn: In and AsH₂)", "what_changes": "the halogen X", "here": "F"}], "method": {"slab": "The slab was cut from the bulk crystal, with 5 atomic layers and a bare, relaxed back. The lowest 2 are held. For this record DFT relaxed all but the 24 held atoms of the slab's 64 (In₃₀As₃₀H₂F₂), in a periodic cell of 12.90 by 12.16 Å at 90° (1.57 nm²) that is 25 Å high. The cell's sides and the held atoms' places were set beforehand, with our DFT code, another plane-wave PAW code.", "dft": "Plane-wave PAW DFT in VASP 6.6.1, with a cutoff of 500 eV, a 2×2 mesh of k-points shifted from Γ by 0.5 and 0.5 of a step, Gaussian smearing of 0.01 eV and a dipole correction. Each gas is one molecule in a box, at the same cutoff. The PAW datasets are VASP's As_GW, As_d, F_GW_new, H_GW and In_d, whose projectors are applied in real space on slabs. Of an element's two, the one with the d shell as valence is for its atoms in the bonds that the search named, those that leave, those bound to N, O or F before the step, and a gas's. Structures were converged on r²SCAN+rVV10's own forces, to 0.03 eV/Å unless a doubt says otherwise, by our optimiser, in which a learned potential only chooses the next point. Each energy is then a single point from a fresh start, with its total moment held at a whole number. Where a closed shell on a slab had orbitals that polarise easily, or a narrow gap, a start with opposed moments was tried too, and a triplet if that won, if the gap was narrow or, in r²SCAN+rVV10, if one atom had filled and empty levels close together. A molecule with a small gap was tried at other total moments. Other methods began from r²SCAN+rVV10's moments, and on a slab kept an open shell's total. The lowest state is given, and that search can miss a lower one. The values in HSE06-D3(BJ), rev-vdW-DF2 and RPBE are such single points on r²SCAN+rVV10's structures, and not those methods' own minima or saddles. RPBE has no dispersion term, so can put a state that dispersion binds, as it does a large adsorbed molecule, far too high. Short launches in RPBE start each run, seed its spins, and print the charges of r²SCAN+rVV10's orbitals, which they then hold still. Their energies and forces, of which VASP can warn, aren't used. HSE06's exact exchange is on VASP's coarser grid (PRECFOCK = Fast), which by an estimate puts about 1% of such cases off by 0.02 to 0.05 eV, or over 10% of a small value.", "search": "Paths were searched with the potential PET-MAD (PET-MAD-S 1.6, learned from r²SCAN without spin), with D3(BJ) added. From 2 choices of reacting atoms it relaxed 112 poses with the bonds half made, tried to climb from 16 of them to saddles, and drove the bonds from 10 other starts, and found 14 paths, repeats included. 5 of the lowest paths were then tried in DFT. The record gives one that runs downhill from the gas if there is one, and otherwise the lowest, preferring those without side reactions. Each saddle has a negative curvature in DFT, and was followed down on both sides. A lower path, or another reaction altogether, may exist. Any barrier between the gas and the path's start wasn't searched for in DFT. Beside those counts, a second search from 40 new starts, with another learned potential, offered DFT two further paths. The lowest product was also sought by a second search, from new starts.", "zero_point_terms": "They are harmonic, from the vibrations of 13 atoms at and around the reacting bonds, with all the others held. DFT's are from central differences of 0.03 Å, which soften the turning of an X–H, so that a free H₂'s or HF's reads up to about 200i cm⁻¹. "}, "known_errors": ["This sort of step hasn't been checked against measurements. Where 17 saddles from the same search were set against experiments, mostly for small molecules on silicon and metals, r²SCAN+rVV10's energy from the gas was off by 0.38 eV on average (70% of their mean size), and too low in 16. These checks, and any counts of repeated searches, are from calculations in our DFT code, another code. The quickest 26 of 28 steps that were searched afresh in both codes had the same sort of outcome, though in one a search found only a part of the path. Their r²SCAN+rVV10 barriers and other energies differed by a mean 0.018 eV (under 2%), and by at most 0.05 eV but for two reaction energies (0.13 and 0.28 eV), whose searches probably found different products. The other 2 weren't compared.", "In a random 44 steps with a whole barrier, a harder search from another seed moved that by a mean 0.04 eV (3%), and lowered no highest saddle by over 0.05 eV, but in two it found only a barrier 0.3 or 0.5 eV (5 or 48%) higher. Of eight with a partial or stray path, it lowered one by 1.05 eV (75% of those barriers' mean). Of 11 with no barrier, it gave a saddle in one. ", "Energies are electronic ones, extrapolated to no smearing, with no zero-point, thermal or entropy terms and no spin–orbit coupling. They hold for this slab and coverage, and the slab's size wasn't varied for this case.", "A surface that earlier steps prepared may not be in its lowest form. "], "doubts": ["Some of these results are doubtful; see the notes after them."], "reacting_bonds": {"mechanism_searched": "The molecule's F goes to In. Its H goes to AsH₂, which leaves as AsH₃.", "site_and_mechanism": "over two bonded atoms", "bonds_to_form": ["In51–F65", "As55–H66"], "bonds_to_break": ["F65–H66"], "bonds_free_to_break_or_stay": ["As55–In49", "As55–In51"]}, "outcome": "One saddle was found on the path. The step's largest rise is from the adsorbed complex to the products apart.", "values": [{"quantity": "barrier, for a later part of the step", "definition": "The energy of the saddle less that of the adsorbed complex. The path itself starts 0.17 eV above the latter, and no barrier between those two was calculated.", "eV": {"r²SCAN+rVV10": 0.23, "HSE06-D3(BJ)": 0.39, "rev-vdW-DF2": 0.29, "RPBE": 0.35}, "agreement": "The slab's 3 methods with dispersion span 0.16 eV, or 70% of r²SCAN+rVV10's value.", "zero_point_term_to_add_eV": {"r²SCAN+rVV10": -0.14}}, {"quantity": "saddle's energy from the gas, for a later part of the step", "definition": "The energy of the saddle less that of the reactants apart. It's negative where the saddle lies below the gas's level.", "eV": {"r²SCAN+rVV10": -0.43, "HSE06-D3(BJ)": -0.23, "rev-vdW-DF2": -0.3, "RPBE": -0.05}, "agreement": "The slab's 3 methods with dispersion agree on the sign, and span 0.20 eV, or 47% of r²SCAN+rVV10's value. RPBE, without dispersion, has the same sign as r²SCAN+rVV10.", "zero_point_term_to_add_eV": {"r²SCAN+rVV10": -0.05}}, {"quantity": "reverse barrier, for a part of the step", "definition": "The energy of the saddle less that of the path's end.", "eV": {"r²SCAN+rVV10": 0.03, "HSE06-D3(BJ)": 0.04, "rev-vdW-DF2": 0.03, "RPBE": 0.05}, "agreement": "The slab's 3 methods with dispersion span 0.01 eV.", "zero_point_term_to_add_eV": {"r²SCAN+rVV10": -0.06}}, {"quantity": "largest rise", "definition": "Each method's own largest rise from one state to a later one, between the reactants and the products, among the states that it calculated. In r²SCAN+rVV10 it's from the adsorbed complex to the products apart.", "eV": {"r²SCAN+rVV10": 1.18, "HSE06-D3(BJ)": 1.48, "rev-vdW-DF2": 1.05, "RPBE": 0.62}, "agreement": "The slab's 3 methods with dispersion span 0.43 eV, or 36% of r²SCAN+rVV10's value.", "zero_point_term_to_add_eV": {"r²SCAN+rVV10": -0.14}}, {"quantity": "adsorption energy", "definition": "The energy of the adsorbed complex less that of the reactants apart. It's negative where the gas binds, before it reacts. Only places near the reacting sites were searched.", "eV": {"r²SCAN+rVV10": -0.66, "HSE06-D3(BJ)": -0.61, "rev-vdW-DF2": -0.59, "RPBE": -0.4}, "agreement": "The slab's 3 methods with dispersion agree on the sign, and span 0.07 eV, or 11% of r²SCAN+rVV10's value. RPBE, without dispersion, has the same sign as r²SCAN+rVV10.", "zero_point_term_to_add_eV": {"r²SCAN+rVV10": 0.08}}, {"quantity": "reaction energy", "definition": "The energy of the products apart less that of the reactants apart. It's negative where the step releases energy. The surface after was relaxed from this path's end, and may not be in its lowest form.", "eV": {"r²SCAN+rVV10": 0.52, "HSE06-D3(BJ)": 0.87, "rev-vdW-DF2": 0.45, "RPBE": 0.22}, "agreement": "The slab's 3 methods with dispersion agree on the sign, and span 0.42 eV, or 81% of r²SCAN+rVV10's value. RPBE, without dispersion, has the same sign as r²SCAN+rVV10.", "zero_point_term_to_add_eV": {"r²SCAN+rVV10": -0.05}}, {"quantity": "reaction energy to the lowest product found"}, {"quantity": "reaction energy before anything leaves", "definition": "The energy of the path's end less that of the reactants apart.", "eV": {"r²SCAN+rVV10": -0.46, "HSE06-D3(BJ)": -0.27, "rev-vdW-DF2": -0.33, "RPBE": -0.1}, "agreement": "The slab's 3 methods with dispersion agree on the sign, and span 0.19 eV, or 41% of r²SCAN+rVV10's value. RPBE, without dispersion, has the same sign as r²SCAN+rVV10.", "zero_point_term_to_add_eV": {"r²SCAN+rVV10": 0.0}}, {"quantity": "desorption energy of what leaves", "definition": "The energy of the products apart less that of the path's end. It includes the surface's relaxation afterwards, and no barrier to it was searched for.", "eV": {"r²SCAN+rVV10": 0.98, "HSE06-D3(BJ)": 1.14, "rev-vdW-DF2": 0.78, "RPBE": 0.32}, "agreement": "The slab's 3 methods with dispersion agree on the sign, and span 0.36 eV, or 37% of r²SCAN+rVV10's value. RPBE, without dispersion, has the same sign as r²SCAN+rVV10.", "zero_point_term_to_add_eV": {"r²SCAN+rVV10": -0.06}}], "states": {"about": "All of these are r²SCAN+rVV10's, unless a key names another method. An atom's number is its place in the cell, and a bonded neighbour is any atom within about 1.3 times the sum of the covalent radii, which at a saddle can be a mere contact. Energies count from the surface before the step, with any arriving gas far away. An imaginary wavenumber is from DFT's curvature along a direction that the optimiser's model gave, so its size is roughly a lower limit. Stiff vibrations are the harmonic ones above 1300 cm⁻¹, of the atoms around the reacting bonds alone. A slab's gap and edges are those of the whole thin slab at its k-points, surface states and underside included, so they aren't the material's own. Those points omit Γ, so they can overstate even the slab's gap, and serve only to compare states. Where a molecule has no bound empty level, its LUMO is a state of its box. The dipole is the whole cell's, and is positive where its positive end is on top. Bader's charges are from VASP's smooth valence density, in basins that critic2 found, and in tests lay up to 0.23 e from those of our DFT code (about 6% of Si's, and 10% of H's). ", "in_order": [{"state": "the surface before the step", "is": "a minimum", "lengths_Å": {"As55–In49": 2.75, "As55–In51": 2.69}, "stiff_vibrations_per_cm": [2212, 2240], "bonded_neighbours_Å": {"In49": "F61 2.00, As59 2.62, As43 2.63, As55 2.75", "In51": "F63 2.21, As57 2.61, As45 2.62, As55 2.69", "As55": "H62 1.51, H64 1.51, In51 2.69, In49 2.75"}, "bader_charges_e": {"In49": 1.1, "In51": 0.98, "As55": 0.21}, "gap_eV": {"r²SCAN+rVV10": 1.74, "HSE06-D3(BJ)": 2.07}, "band_edges_from_the_vacuum_eV": {"r²SCAN+rVV10": {"highest_filled": -5.46, "lowest_empty": -3.73}, "HSE06-D3(BJ)": {"highest_filled": -5.63, "lowest_empty": -3.56}}, "dipole_e_Å": -0.06}, {"state": "the arriving gas", "is": "a molecule of HF", "lengths_Å": {"F65–H66": 0.92}, "stiff_vibrations_per_cm": [4055], "bonded_neighbours_Å": {"F65": "H66 0.92", "H66": "F65 0.92"}, "bader_charges_e": {"F65": -0.77, "H66": 0.77}, "homo_lumo_gap_eV": {"r²SCAN+rVV10": 9.72, "HSE06-D3(BJ)": 10.73}}, {"state": "the adsorbed complex", "is": "a minimum off the path, the lowest that was found with the gas whole, which may lie at another site", "energy_eV": -0.66, "lengths_Å": {"F65–H66": 0.96, "H66–F61": 1.51, "H66–In49": 2.73}, "stiff_vibrations_per_cm": [2230, 2258, 3193], "bonded_neighbours_Å": {"In49": "F61 2.06, As59 2.62, As43 2.63, As55 2.73", "F61": "In49 2.06", "F65": "H66 0.96", "H66": "F65 0.96"}, "bader_charges_e": {"In49": 1.07, "F61": -0.78, "F65": -0.83, "H66": 0.78, "sum over the atoms from the gas": -0.05}, "gap_eV": {"r²SCAN+rVV10": 1.74, "HSE06-D3(BJ)": 2.07}, "dipole_e_Å": -0.39}, {"state": "the path's start", "is": "a minimum", "energy_eV": -0.49, "lengths_Å": {"In51–F65": 2.25, "As55–H66": 1.96, "F65–H66": 1.02, "As55–In49": 2.62, "As55–In51": 4.66}, "other_bonds_since_the_reactants": "In53–F61 formed"}, {"state": "the saddle", "is": "a saddle", "energy_eV": -0.43, "lengths_Å": {"In51–F65": 2.1, "As55–H66": 1.64, "F65–H66": 1.31, "As55–In49": 2.66, "As55–In51": 4.6}, "angles_deg": {"H66–F65–In51": 133, "As55–In51–F65": 29, "F65–H66–As55": 174, "In49–As55–H66": 117, "In51–As55–H66": 23}, "imaginary_wavenumber_per_cm": 243, "stiff_vibrations_per_cm": [2247, 2276], "bonded_neighbours_Å": {"In49": "F61 2.17, As59 2.57, As43 2.64, As55 2.66", "In51": "F65 2.10, F63 2.19, As57 2.57, As45 2.60", "As55": "H62 1.50, H64 1.50, H66 1.64, In49 2.66", "F65": "In51 2.10", "H66": "As55 1.64"}, "bader_charges_e": {"In49": 1.0, "In51": 1.21, "As55": 0.35, "F65": -0.74, "H66": 0.3}, "gap_eV": {"r²SCAN+rVV10": 1.74, "HSE06-D3(BJ)": 2.07}, "dipole_e_Å": 0.05, "other_bonds_since_the_reactants": "In53–F61 formed"}, {"state": "the path's end", "is": "a minimum", "energy_eV": -0.46, "lengths_Å": {"In51–F65": 2.01, "As55–H66": 1.51, "F65–H66": 1.87, "As55–In49": 2.73, "As55–In51": 4.97}, "stiff_vibrations_per_cm": [2169, 2257, 2283], "bonded_neighbours_Å": {"In49": "F61 2.18, As59 2.56, As43 2.62, As55 2.73", "In51": "F65 2.01, F63 2.19, As57 2.59, As45 2.62", "As55": "H62 1.50, H64 1.50, H66 1.51, In49 2.73", "F65": "In51 2.01", "H66": "As55 1.51"}, "bader_charges_e": {"In49": 0.99, "In51": 1.27, "As55": 0.66, "F65": -0.77, "H66": -0.05}, "gap_eV": {"r²SCAN+rVV10": 1.73, "HSE06-D3(BJ)": 2.06}, "dipole_e_Å": 0.13, "other_bonds_since_the_reactants": "In53–F61 formed"}, {"state": "the surface after the step", "is": "a minimum", "lengths_Å": {"In51–F65": 1.98}, "bonded_neighbours_Å": {"In49": "F61 2.15, As59 2.53, As43 2.57", "In51": "F65 1.98, F63 2.19, As57 2.60, As45 2.63", "F65": "In51 1.98"}, "bader_charges_e": {"In49": 0.96, "In51": 1.3, "F65": -0.75}, "gap_eV": {"r²SCAN+rVV10": 1.64, "HSE06-D3(BJ)": 1.98}, "band_edges_from_the_vacuum_eV": {"r²SCAN+rVV10": {"highest_filled": -5.76, "lowest_empty": -4.13}, "HSE06-D3(BJ)": {"highest_filled": -5.93, "lowest_empty": -3.94}}, "dipole_e_Å": -0.31, "other_bonds_since_the_reactants": "In53–F61 formed"}, {"state": "the leaving gas", "is": "a molecule of AsH₃", "lengths_Å": {"As55–H66": 1.52}, "stiff_vibrations_per_cm": [2181, 2198, 2200], "bonded_neighbours_Å": {"As55": "H62 1.52, H64 1.52, H66 1.52", "H66": "As55 1.52"}, "bader_charges_e": {"As55": 0.73, "H66": -0.24}, "homo_lumo_gap_eV": {"r²SCAN+rVV10": 6.76, "HSE06-D3(BJ)": 6.84}}]}, "structures": {"about": "Positions in Å of the reacting groups and the atoms that hold them, with the vacuum along +z. The minima and saddles are r²SCAN+rVV10's. The slab is periodic in its plane, so two bonded atoms may be printed a cell apart.", "the path's start": "As43 4.20 -1.47 12.82; As45 8.54 -1.59 12.68; In49 3.40 -0.20 15.03; In51 8.89 0.32 14.38; As55 5.14 -0.96 16.84; As57 10.83 1.75 15.21; As59 2.08 2.02 15.15; F61 1.50 -1.11 15.61; H62 4.63 -2.34 17.16; F63 7.16 1.58 14.03; H64 4.58 -0.28 18.07; F65 8.03 -0.47 16.31; H66 7.05 -0.70 16.52", "the saddle": "As43 4.21 -1.51 12.79; As45 8.55 -1.55 12.71; In49 3.36 -0.20 14.92; In51 8.82 0.30 14.51; As55 5.05 -0.94 16.83; As57 10.81 1.76 15.21; As59 2.09 2.02 15.14; F61 1.51 -1.11 15.59; H62 4.83 -2.36 17.24; F63 7.13 1.60 14.03; H64 4.69 -0.25 18.12; F65 7.89 -0.40 16.26; H66 6.65 -0.69 16.56", "the path's end": "As43 4.22 -1.55 12.77; As45 8.56 -1.53 12.73; In49 3.32 -0.22 14.83; In51 8.73 0.29 14.60; As55 4.65 -1.29 16.96; As57 10.78 1.74 15.22; As59 2.08 2.00 15.15; F61 1.48 -1.12 15.59; H62 4.36 -2.72 17.26; F63 7.11 1.64 14.01; H64 4.34 -0.68 18.30; F65 7.65 -0.40 16.16; H66 6.15 -1.22 16.92"}, "notes_on_the_results": {"doubts": ["By the path's start As55 and F61 have already moved by over 1 Å, with In53–F61 formed, and In51–As55 parted. No saddle was located for that, and one may lie higher."]}, "run_times": ["search for the lowest product with the learned potential PET-MAD and D3(BJ), 3 runs (62 to 66 atoms): 93 to 136 s each on 16 vCPUs (AMD EPYC, Intel Xeon).", "r²SCAN+rVV10 relaxation in VASP, with the learned potential PET-MAD choosing the steps, 15 runs (60 to 66 atoms): 540 to 2,497 s each on 32 vCPUs (AMD EPYC, Intel Xeon).", "r²SCAN+rVV10 single point in VASP, after a rough start in RPBE, 18 runs (60 to 66 atoms): 393 to 3,682 s each on 32 vCPUs (AMD EPYC, Intel Xeon).", "r²SCAN+rVV10 relaxation of a molecule in VASP, with the learned potential PET-MAD choosing the steps, 3 runs (2 to 4 atoms): 90 to 141 s each on 8 vCPUs (AMD EPYC, Intel Xeon).", "r²SCAN+rVV10 single point of a molecule in VASP, after a rough start in RPBE, 3 runs (2 to 4 atoms): 90 to 106 s each on 8 vCPUs (AMD EPYC, Intel Xeon).", "relaxations with the learned potential PET-MAD and D3(BJ), 2 runs (62 to 64 atoms): 70 to 91 s each on 8 vCPUs (AMD EPYC, Intel Xeon).", "search for the step's paths with the learned potential PET-MAD and D3(BJ) (66 atoms): 2,387 s on 16 vCPUs (AMD EPYC).", "starts for a second search with the learned potential PET-MAD and D3(BJ) (66 atoms): 196 s on 8 vCPUs (AMD EPYC).", "searches for saddles and their ends with a learned potential, and not DFT (66 atoms): 62 s on one shared H100.", "single points on a second search's paths with the learned potential PET-MAD and D3(BJ) (66 atoms): 70 s on 4 vCPUs (AMD EPYC).", "r²SCAN+rVV10 search for saddles and their ends in VASP, with the learned potential PET-MAD choosing the steps (66 atoms): 11,429 s on 32 vCPUs (AMD EPYC).", "first guesses at the step's saddles with the learned potential PET-MAD and D3(BJ) (66 atoms): 142 s on 16 vCPUs (Intel Xeon).", "relaxations with a learned potential, and not DFT (62 atoms): 16 s on one shared H100.", "checks of the proposed structures with the learned potential PET-MAD and D3(BJ) (66 atoms): 24 s on 8 vCPUs (Intel Xeon).", "rev-vdW-DF2 single point in VASP, after a rough start in RPBE, 6 runs (62 to 66 atoms): 845 to 1,472 s each on 32 vCPUs (AMD EPYC, Intel Xeon).", "RPBE single point in VASP, after a rough start in RPBE, 6 runs (62 to 66 atoms): 490 to 784 s each on 32 vCPUs (AMD EPYC, Intel Xeon).", "HSE06-D3(BJ) single point in VASP, after a rough start in RPBE, 6 runs (62 to 66 atoms): 2,280 to 14,088 s each on 32 vCPUs (AMD EPYC).", "rev-vdW-DF2 single point of a molecule in VASP, after a rough start in RPBE, 2 runs (2 to 4 atoms): 34 to 37 s each on 8 vCPUs (AMD EPYC, Intel Xeon).", "RPBE single point of a molecule in VASP, after a rough start in RPBE, 2 runs (2 to 4 atoms): 18 to 20 s each on 8 vCPUs (AMD EPYC, Intel Xeon).", "HSE06-D3(BJ) single point of a molecule in VASP, after a rough start in RPBE, 2 runs (2 to 4 atoms): 23 to 30 s each on 8 vCPUs (AMD EPYC, Intel Xeon).", "r²SCAN+rVV10 force constants by finite differences in VASP, 5 runs (62 to 66 atoms): 8,906 to 15,573 s each on 32 vCPUs (AMD EPYC, Intel Xeon).", "r²SCAN+rVV10 force constants by finite differences in VASP, 2 runs (2 to 4 atoms): 263 to 602 s each on 8 vCPUs (AMD EPYC, Intel Xeon)."]}